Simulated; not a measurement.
{"formula": "FeBr2", "space_group": "P-3m1", "property": "relaxed structure and ground state", "method": {"name": "BEEF-vdW", "program": "VASP 6.6.1", "in_general": "The crystal is relaxed with density functional theory in VASP, a plane-wave PAW code, using BEEF-vdW, a nonlocal van der Waals functional that was trained on molecules, solids and surfaces, with spin. DFT starts from a learned potential's guess (PET-MAD or PET-OMat) where that lies near the starting structure, and from the starting structure too where the guess goes far. A few collinear magnetic orders are tried wherever a moment survives, and the relaxation keeps the starting symmetry unless such an order lowers it. All this is at 0 K, for perfectly ordered crystals, without zero-point energy, spin–orbit coupling or a Hubbard U. VASP gives the energies, forces and stresses, and our own optimiser moves the atoms and the cell, with the stress corrected for the finite cutoff.", "caveats": ["The ground state's runs didn't search the filling of the open d or f shell, so a state of lower energy, perhaps with a gap, may have been missed."]}, "values": {"volume_Å3_per_atom": 27.35, "density_g_per_cm3": 4.36, "formation_energy_eV_per_atom": -0.48, "band_gap_eV": 0.0, "magnetic_order": "antiferromagnetic", "net_spin_moment_μB_per_formula_unit": 0.0, "largest_atomic_spin_moment_μB": 3.52}, "structure": {"cell": {"a": 3.795, "c": 6.58}, "sites": [["Fe", "1a", 0, 0, 0], ["Br", "2d", "1/3", "2/3", 0.2282]], "relaxed_in": "BEEF-vdW", "starting_structure": "a measured one from the Crystallography Open Database", "before_relaxation": {"space_group": "P-3m1", "cell": {"a": 3.776, "c": 6.227}, "sites": [["Fe", "1a", 0, 0, 0], ["Br", "2d", "1/3", "2/3", 0.2381]]}}, "measured": ["Measured at an unlisted temperature: a = 3.776 Å and c = 6.227 Å (Zeitschrift für Kristallographie - New Crystal Structures 216, 510, 2001; COD 8101148). The relaxed volume is 6.7% larger. In the measured cell, the relaxed fractional coordinates put every atom within 0.07 Å of its measured place."], "notes_on_the_results": {"notes": ["Relaxed FeBr₂: space group P-3m1, 3 atoms in the primitive cell, 27.35 Å³ per atom, 4.36 g/cm³", "Neighbours: Fe has 6 Br at 2.66 Å [FeBr₆ octahedron]. Br has 3 Fe at 2.66 Å. The shortest Fe–Fe distance is 3.79 Å.", "The strongest bonds, judged by their lengths, form layers, and the shortest contact between those is Br–Br at 4.19 Å.", "DFT ends in this structure both from the starting structure and from a learned potential's guess.", "Formation energy: −0.480 eV per atom, from ferromagnetic bcc Fe (space group Im-3m) and solid Br₂ (space group Cmce).", "Magnetism: undecided, since the lowest states are too close to rank with confidence. One has a net moment of 4.0 μB per formula unit, and the results here are for another, which is antiferromagnetic, with no net moment. Spins are parallel out to 3.79 Å, and opposed in 1/4 of the Fe–Fe pairs at 6.57 Å and in 2/3 at 7.59 Å. The spins form alternating (001) layers, 6.6 Å apart. The moments within atomic spheres, whose radii are about 0.4 of each atom's shortest bond and so grow with it, are Fe ±3.52, Br ±0.15 μB.", "This is the lowest state found from 13 collinear starts. On the structure relaxed from parallel spins, rougher runs with fewer k-points give the states these energies in meV per Fe, by the share of Fe–Fe pairs that are opposed: this order (none at 3.80 Å, none at 6.57 Å and all at 6.59 Å), −2.2; none at 3.80 Å, none at 6.57 Å and half at 6.59 Å, −1.1; parallel, 0; 2/3 at 3.80 Å, 2/3 at 6.57 Å and none at 6.59 Å, +35. With each relaxed and with the full k-points, this state lies 2.3 meV per Fe below parallel spins. The list leaves out further states, from +35 up.", "The Fe ions lie on a symmetry axis with their d level partly filled. Uniform strains that split it led to no clearly lower state, but no run started from a Jahn–Teller distortion that alternates from ion to ion. So BEEF-vdW could have missed a gap that needs such a distortion, or an order of the orbitals or charges.", "Band gap (BEEF-vdW): none, so it is a metal. The density of states at the Fermi level, averaged over about 0.1 eV, is 0.99 per eV per atom."]}, "run_times": {"this_calculation": ["VASP, BEEF-vdW single point, 20 runs (light settings): from 20 s (3 atoms, 196 k-points) to 29 min (6 atoms, 72 k-points, spin-polarised) on 16 vCPUs, summing to 61 min.", "The learned potential PET-OMat, finite-difference Hessian to precondition DFT's relaxation, 5 runs: from 8 s to 9 s (both of those: 3 atoms) on 4 vCPUs (Intel Xeon), summing to 41 s.", "VASP, BEEF-vdW relaxation, 5 runs (spin-polarised): from 2.1 min (3 atoms, 144 k-points, 4 steps) to 15 min (6 atoms, 768 k-points, 3 steps) on 16 vCPUs, summing to 36 min.", "VASP, BEEF-vdW single point with band energies (6 atoms, 768 k-points, bands at 95 k-points, spin-polarised): 6.0 min on 16 vCPUs (AMD EPYC).", "Together these used 28 vCPU-hours."]}}